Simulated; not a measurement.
{"formula": "Mg2NF", "space_group": "I4_1/amd", "property": "infrared spectrum", "method": {"name": "r²SCAN, from the harmonic vibrations at Γ and the Born charges", "program": "dft", "known_error": "In our tests of r²SCAN on 200 measured infrared and Raman lines of 41 crystals, half of the frequencies were within 1.6% and nine in ten within 7%, soft ones worst, but no intensity was compared with a measurement."}, "notes": ["The lines are at their harmonic, transverse frequencies. Stability away from Γ wasn't calculated. Intensities are areas, averaged over directions and for a mole of the formula as it's written. A relative one has the largest as 100, and is null where symmetry forbids the line. Brackets give the direction of the field that is absorbed. Only the main shares of the kinetic energy are given. A line with no motion named may still stretch bonds.", "The remaining notes are on the crystal's structure and ground state.", "The gap in r²SCAN is typically 20 to 30% too narrow, by our tests."], "caution": "Some of these results are doubtful; see the notes after them.", "values": {"infrared_active_lines": 5, "strongest_line_cm-1": 553, "its_intensity_km_per_mol": 730, "total_intensity_km_per_mol": 2202, "highest_polar_longitudinal_frequency_cm-1": 699, "lines": [{"frequency_cm-1": 118, "symmetry": "B1g", "relative_intensity": null, "raman_active": true, "kinetic_energy": "F 94%"}, {"frequency_cm-1": 160, "symmetry": "A2u (∥ c)", "relative_intensity": 18, "raman_active": false, "kinetic_energy": "F 76%, Mg 21%"}, {"frequency_cm-1": 202, "symmetry": "Eg", "relative_intensity": null, "raman_active": true, "kinetic_energy": "Mg 72%, F 24%"}, {"frequency_cm-1": 297, "symmetry": "Eg", "relative_intensity": null, "raman_active": true, "kinetic_energy": "F 65%, Mg 32%", "motion": "stretches Mg–F"}, {"frequency_cm-1": 312, "symmetry": "Eu (⊥ c)", "relative_intensity": 97, "raman_active": false, "kinetic_energy": "F 66%, Mg 34%", "motion": "stretches Mg–F"}, {"frequency_cm-1": 318, "symmetry": "B2u", "relative_intensity": null, "raman_active": false, "kinetic_energy": "Mg 100%"}, {"frequency_cm-1": 320, "symmetry": "A1g", "relative_intensity": null, "raman_active": true, "kinetic_energy": "Mg 100%"}, {"frequency_cm-1": 338, "symmetry": "Eu (⊥ c)", "relative_intensity": 2, "raman_active": false, "kinetic_energy": "Mg 90%"}, {"frequency_cm-1": 389, "symmetry": "B1g", "relative_intensity": null, "raman_active": true, "kinetic_energy": "Mg 95%"}, {"frequency_cm-1": 400, "symmetry": "Eg", "relative_intensity": null, "raman_active": true, "kinetic_energy": "Mg 79%"}, {"frequency_cm-1": 483, "symmetry": "A2u (∥ c)", "relative_intensity": 85, "raman_active": false, "kinetic_energy": "N 80%, Mg 19%", "motion": "stretches Mg–N"}, {"frequency_cm-1": 553, "symmetry": "Eu (⊥ c)", "relative_intensity": 100, "raman_active": false, "kinetic_energy": "N 79%, Mg 16%", "motion": "stretches Mg–N"}, {"frequency_cm-1": 559, "symmetry": "Eg", "relative_intensity": null, "raman_active": true, "kinetic_energy": "N 81%, Mg 17%", "motion": "stretches Mg–N"}, {"frequency_cm-1": 582, "symmetry": "B1g", "relative_intensity": null, "raman_active": true, "kinetic_energy": "N 99%", "motion": "stretches Mg–N"}]}, "structure": {"origin_choice": 2, "cell": {"a": 4.173, "c": 10.054}, "sites": [["Mg", "8e", 0, 0.25, 0.0874], ["N", "4a", 0, 0.75, 0.125], ["F", "4b", 0, 0.25, 0.375]], "relaxed_in": "r²SCAN", "starting_structure": "a calculated one from the Materials Project"}, "ground_state": {"method": "r²SCAN", "program": "dft", "energy_above_hull_meV_per_atom": 4, "magnetic_order": "none"}, "notes_on_the_results": {"notes": ["By symmetry, the optical modes are A1g + 3B1g + 4Eg, seen in Raman spectra alone; 2A2u + 3Eu, seen in infrared spectra alone; and B2u, seen in neither.", "The second strongest line, at 312 cm⁻¹, is 97% as strong as the strongest, so a small error could make them change places.", "The Born charges, as means over directions and each element's atoms, are 1.85 for Mg, −2.20 for N and −1.49 for F."]}, "run_times": {"this_property": ["r²SCAN DFPT Γ-point phonons, permittivity and Born charges with their ground state (8 atoms, 200 k-points, further k-points of its own for the field's response): 12 s on 16 vCPUs (AMD EPYC)."]}}